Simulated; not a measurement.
{"formula": "V5P3", "space_group": "P6_3/mcm", "property": "relaxed structure and formation energy", "method": {"name": "r²SCAN", "program": "dft", "known_error": "On magnetic metals in our tests, it missed measured formation enthalpies by 0.08 eV per atom and volumes by 2% on average. Its competing phases and elements may have used any of our builds. Put on one zero, their energies agreed within 0.13 meV per atom in nine of ten, but about one magnetic run in fifty ended in another state."}, "notes": ["A learned potential took the relaxation's first steps, and DFT finished it. No distortion of lower symmetry was looked for, except any that an order of spins or orbitals brings, so the crystal may be unstable against one.", "The hull is built from a list of measured and predicted phases of these elements, in the same method. Most of those were relaxed by a learned potential and then loosely by DFT, which in a few left the potential's cell as it was.", "In our tests the cohesive energies of 22 transition metals missed by 0.4 eV per atom on average, and a compound carries its elements' errors in proportion.", "The states at the Fermi level are averaged over about 0.1 eV.", "A label such as V1 counts that element's sites, in the structure's order.", "The formation energy is relative to bcc V and black P (measured enthalpies usually start from red P or else from white P, which lies higher)."], "caution": "Some of these results are doubtful; see the notes after them.", "values": {"formation_energy_eV_per_atom": -0.855, "energy_above_hull_meV_per_atom": 63, "cohesive_energy_eV_per_atom": 5.04, "band_gap_eV": 0.0, "states_at_fermi_level_per_eV_per_atom": 0.78, "unenhanced_sommerfeld_coefficient_mJ_per_K2_per_mol_of_atoms": 1.84, "density_g_per_cm3": 5.81, "volume_Å3_per_atom": 12.42, "magnetic_order": "ferrimagnetic", "kind_of_order_is_decided_in_this_method": false, "net_moment_μB_per_formula_unit": 0.09, "dimensions_of_bonding": 3, "is_polar": false, "nearest_neighbours_Å": {"V–P": 2.35, "V–V": 2.39}, "neighbours": {"V1": "8 V (2 at 2.39 and 6 at 2.88 Å) and 6 P at 2.46 Å [VP₆ octahedron, angles 71 to 98°]", "V2": "5 P (2 at 2.35, 1 at 2.48 and 2 at 2.56 Å) and 10 V (4 at 2.88, 4 at 2.97 and 2 at 3.06 Å)", "P": "9 V at 2.35 to 2.56 Å"}, "lowest_mixture_of_other_formulas": [{"formula": "V12P7", "space_group": "P-6", "share_of_atoms": 0.891, "formation_energy_eV_per_atom": -0.916, "structure_is_from": "the Materials Project"}, {"formula": "V4P3", "space_group": "Cmcm", "share_of_atoms": 0.109, "formation_energy_eV_per_atom": -0.933, "structure_is_from": "the Materials Project"}], "energy_above_that_mixture_meV_per_atom": 63}, "structure": {"cell": {"a": 6.923, "c": 4.787}, "sites": [["V", "4d", "1/3", "2/3", 0], ["V", "6g", 0.2552, 0, 0.25], ["P", "6g", 0.6139, 0, 0.25]], "relaxed_in": "r²SCAN", "before_relaxation": {"source": "a calculated one from the Materials Project", "space_group": "P6_3/mcm", "cell": {"a": 6.917, "c": 4.786}, "sites": [["V", "4d", "1/3", "2/3", 0], ["V", "6g", 0.2547, 0, 0.25], ["P", "6g", 0.6138, 0, 0.25]]}}, "notes_on_the_results": {"notes": ["Through its 6 P, V1 shares faces with 8 V, edges with 3 V, and corners with 18 V (V–P–V 125 to 143°). Through its 5 P, V2 shares faces with 4 V, edges with 6 V, and corners with 16 V (V–P–V 81 to 141°).", "Another structure of this formula, one built by analogy with a form of V₅As₃, in space group Pnma, lies 6 meV per atom above the crystal.", "The relaxed crystal is itself among the listed phases, one from the Materials Project, and the Materials Project or the COD lists a sample in its space group.", "The magnetic order is undecided, since the lowest states are too close to rank with confidence. DFT often gives a metal weak moments that the real one lacks, so this one's may not be real."]}, "run_times": {"relaxation_and_ground_state": ["r²SCAN single point, 7 runs (16 atoms): from 11 s (288 k-points, light settings) to 44 s (288 k-points, spin-polarised, light settings) on 4 vCPUs (AMD EPYC), summing to 2.6 min.", "r²SCAN single point, 6 runs (spin-polarised): from 13 s (16 atoms, 288 k-points, light settings) to 57 s (32 atoms, 352 k-points) on 16 vCPUs (AMD EPYC), summing to 2.7 min.", "r²SCAN relaxation, 4 runs: from 9 s (16 atoms, 288 k-points, 4 steps) to 2.2 min (32 atoms, 352 k-points, spin-polarised, 8 steps) on 16 vCPUs (AMD EPYC), summing to 3.8 min.", "r²SCAN single point (16 atoms, 288 k-points, spin-polarised, light settings): 7.5 min on 16 vCPUs (AMD EPYC).", "r²SCAN single point (32 atoms, 144 k-points, spin-polarised, light settings): 97 s on 32 vCPUs (AMD EPYC).", "r²SCAN single point with band energies (16 atoms, 704 k-points, bands at 200 k-points, spin-polarised): 38 s on 16 vCPUs (AMD EPYC).", "Together these used 4.9 vCPU-hours."]}}